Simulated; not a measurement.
{"step": "SiH2I2* → SiHI2* + H*", "covered_by": "Cl*, 7 in the cell, or 7.2 a nm²", "face": "CsCl-type RuSi(110)", "about": "Part of a network of reactions for the thermal atomic layer deposition of RuSi on itself. The slab was cut from the crystal at rev-vdW-DF2's lattice (a = 2.931 Å), and is 6.3 Å thick, with its lowest 50% of atoms held and Ru and Si outermost. In rev-vdW-DF2 it had the lowest surface energy of 8 endings of 5 low-index faces that aren't polar, each in its smallest cell, at chemical potentials midway between those of the film's equilibria with its two neighbouring solids. In rev-vdW-DF2's tests of this slab with Cl, CO and an adatom, a finer k-mesh than the energies' moved an energy of adsorption by up to 0.03 eV (1.5%), a wider cell (where the site was the same) by 0.02 eV (1.1%), and more held layers by 0.04 eV (2.2%), where the percentages are of those energies' mean size. The film is taken to be this form of the crystal, though it may grow in another, or be amorphous.", "method": "Plane-wave PAW DFT in our DFT code. rev-vdW-DF2 made the structures and vibrations, from starts that learned potentials proposed, and r²SCAN+rVV10, optB88-vdW and RPBE are single points on those structures. optB88-vdW is close kin to rev-vdW-DF2, so their agreement shows little. RPBE has no dispersion, so it binds large fragments too weakly, to the slab and to each other. A star marks what is adsorbed. Energies are electronic, with no zero-point energy unless they say so. PET-MAD ran with D3 dispersion. The slab is Ru32Si32, with its lowest 32 atoms held, in a cell of 0.97 nm² by 22.5 Å, with a dipole correction. Its k-mesh is 2×2 shifted for structures and 3×3 for energies, which are extrapolated from a Gaussian smearing of 0.2 eV. Each energy had a search for lower electronic states. rev-vdW-DF2's also tested for a magnet, and the other methods have spin only where it found one. In a bond or a structure the slab's atoms are marked (s) and the layer's (l), and z is from the slab's highest atom under the layer alone. Atoms count as bonded within 1.22 times the sum of their covalent radii plus 0.1 Å, and hollows of different stacking aren't told apart. Wavenumbers are with the slab held still, so by the reduced mass the stretch of a bond to one of its atoms is too low, by up to about half where that atom is much the lighter. The layer is held still too, so the stretch of a heavy atom's bond to one of its light atoms can be several times too low. The layer's copies are spectators, and whatever the equation names is added to them. Every structure has that same count, which stay whole on the slab but are arranged anew, and its energy is taken against the layer alone, as its own search arranged it, which needn't be the lowest way. What is added can squeeze the spectators into the rest of a small cell, which can cost more than on a wide face at this coverage. Only a metal atom that is added, bare or in a complex, may bond to spectators, and not if one of its ligands is their like. Any other bond to one counts as another species, and so as another step. Whether such a layer would form, or last at a process's temperature, isn't tested here. Each reactant and product is at its lowest found, in a cell of its own with the whole layer. But SiH2I2* was sought by landing the free molecule, so a lower form may lie behind a barrier. A path may pass through such a form, and the values still count from the given one.", "the_layer_alone_in_rev-vdW-DF2": {"copies_by_their_bonds": {"Cl to 1 Ru and 1 Si": 4, "Cl to 1 Ru": 1, "Cl to 2 Ru and 1 Si": 1, "Cl to 1 Si": 1}}, "search": "The learned potential PET-MAD began 18 scans and 40 guesses with the bonds half made, tried tops in 64 further arrangements of the spectators, and refined the lowest. DFT tried 3 of its lowest paths, and a lower one may exist. Moves between sites, of the spectators too, are taken to be faster than the step.", "known_errors": ["Against 15 barriers of small molecules on Ru, Rh, Ir and NiAl, derived from measurements (three are those of functionals that match molecular beams, one of them RPBE), the mean absolute error was 0.41 eV (46% of the mean size) in rev-vdW-DF2, 0.50 (55%) in r²SCAN+rVV10, 0.35 (39%) in optB88-vdW and 0.16 (18%) in RPBE. On average rev-vdW-DF2 put the 7 from the gas 0.56 eV (77%) too low, the 5 splittings on the surface 0.29 eV (31%) too low and the 3 recombinations 0.28 eV (22%) too high. In rev-vdW-DF2, 29 differences between them of over 0.2 eV (0.87 on average) were 58% off, and 86% had the right sign. So rev-vdW-DF2 missed our pass mark (0.2 eV and 25%, with differences under 50% off and 85% right in sign). RPBE met it. Trends between faces are barely tested. No measured case had a halogen, a precursor or a large ligand, or was on Mo or a silicide.", "That check is of clean faces. Among spectators only two values were checked, water's binding among O on Ru and CO's barrier to burning among O on Rh (with 0.44 of a layer, against the measured 0.5), and the mean absolute error was 0.18 eV (20% of the mean size) in rev-vdW-DF2, 0.33 (37%) in r²SCAN+rVV10, 0.18 (21%) in optB88-vdW and 0.27 (30%) in RPBE. These are too few for a pass.", "A lower arrangement may exist. A fragment that is no step's reactant has seldom had such a start.", "Of 161 random states and tops on covered faces, a search twice as long from another seed found one lower by over 0.1 eV for 29 (18%), by 1.12 eV at most, and only a higher one for 25. It found one for 1 of the 2 that had none.", "In 14 random cases with no spin in the narrower cells, VASP's r²SCAN+rVV10 gave the saddles' heights over their two ends within 0.008 eV of this program's on average (1.0% of their mean size), and 0.04 eV at worst."], "outcome": "The top is a saddle that was converged on DFT's forces, with a negative curvature along its mode. DFT relaxations from its two sides gave the structures before and after it. Those could stop at 0.05 eV/Å, so either may be a shelf and no true minimum.", "top_above_the_reactants_eV": {"covered": {"rev-vdW-DF2": 0.87, "r²SCAN+rVV10": 1.02, "optB88-vdW": 1.1, "RPBE": 1.44, "range": "0.57 eV, 51% of their mean size (0.23 eV without RPBE)"}, "clean": {"rev-vdW-DF2": 0.24, "r²SCAN+rVV10": 0.28, "optB88-vdW": 0.27, "RPBE": 0.31}}, "top_above_the_free_molecule_eV": {"covered": {"rev-vdW-DF2": 0.13, "r²SCAN+rVV10": 0.19, "optB88-vdW": 0.28, "RPBE": 2.1, "range": "1.97 eV, 292% of their mean size (0.15 eV without RPBE)", "signs": "agree"}, "clean": {"rev-vdW-DF2": -1.64, "r²SCAN+rVV10": -1.81, "optB88-vdW": -1.46, "RPBE": -0.49}}, "top_above_the_products_eV": {"covered": {"rev-vdW-DF2": 0.88, "r²SCAN+rVV10": 1.03, "optB88-vdW": 0.93, "RPBE": 0.9, "range": "0.15 eV, 16% of their mean size (0.15 eV without RPBE)"}, "clean": {"rev-vdW-DF2": 0.75, "r²SCAN+rVV10": 0.71, "optB88-vdW": 0.81, "RPBE": 0.53}}, "reaction_energy_eV": {"covered": {"rev-vdW-DF2": 0.0, "r²SCAN+rVV10": -0.01, "optB88-vdW": 0.16, "RPBE": 0.54, "range": "0.55 eV, 310% of their mean size (0.17 eV without RPBE)", "signs": "too near zero to tell"}, "clean": {"rev-vdW-DF2": -0.5, "r²SCAN+rVV10": -0.43, "optB88-vdW": -0.54, "RPBE": -0.22}}, "rise_of_the_top_from_the_clean_face_eV": {"rev-vdW-DF2": 1.78, "r²SCAN+rVV10": 2.0, "optB88-vdW": 1.74, "RPBE": 2.59, "range": "0.85 eV, 42% of their mean size (0.26 eV without RPBE)", "signs": "agree"}, "rates": {"about": "By transition-state theory, at kT/h over the highest in free energy of the top and the two sides, with no tunnelling, diffusion or count of equivalent paths. Where two fragments meet, a constant is per site, and is to be multiplied by both coverages. The adsorbate's atoms vibrate harmonically on a rigid slab, with imaginary modes and those under 50 cm⁻¹ raised to that, which understates the entropy of what is loosely bound. They leave out the layer's own vibrations and the entropy of its arrangements.", "°C": [200, 300, 400], "forward": {"rev-vdW-DF2_zero_point_change_to_the_top_eV": -0.09, "rev-vdW-DF2_prefactor_over_the_top_at_300_°C_per_s": "4.0e+12", "log10_rate_constant_per_s": {"rev-vdW-DF2": [4.3, 5.7, 6.8], "r²SCAN+rVV10": [2.7, 4.4, 5.7], "optB88-vdW": [1.8, 3.7, 5.1], "RPBE": [-1.8, 0.8, 2.5], "range": [6.1, 4.9, 4.3], "range_without_RPBE": [2.5, 2.0, 1.7]}}, "backward": {"rev-vdW-DF2_zero_point_change_to_the_top_eV": -0.07, "rev-vdW-DF2_prefactor_over_the_top_at_300_°C_per_s": "2.2e+13", "log10_rate_constant_per_s": {"rev-vdW-DF2": [4.7, 6.2, 7.3], "r²SCAN+rVV10": [3.0, 4.8, 6.1], "optB88-vdW": [4.1, 5.7, 6.9], "RPBE": [4.4, 6.0, 7.1], "range": [1.7, 1.4, 1.2], "range_without_RPBE": [1.7, 1.4, 1.2]}}, "from_the_gas": {"about": "Of an ideal gas that is trapped at every collision, and then either leaves or takes this step, on 15 sites a nm². It assumes a free way to where the path begins, which may be a ready hole in the layer, so the real chance may be orders of magnitude lower.", "collisions_per_site_and_s_at_10_Pa": [4800.0, 4400.0, 4000.0], "log10_chance_per_collision_if_the_way_in_is_free": {"rev-vdW-DF2": [-5.8, -5.5, -5.3], "r²SCAN+rVV10": [-6.5, -6.1, -5.7], "optB88-vdW": [-7.4, -6.8, -6.4], "RPBE": [-26.8, -22.8, -20.0], "range": [21.0, 17.3, 14.7], "range_without_RPBE": [1.6, 1.3, 1.1]}}}, "in_rev-vdW-DF2": {"apart": {"SiH2I2*": "I to 1 Ru", "H*": "H to 1 Ru and 1 Si", "SiHI2*": "I to 1 Ru; Si to 1 Ru"}, "along_the_path": {"before": {"eV_against_the_top_on_the_structures_mesh": -0.79, "parting_Si2–H3_Å": 1.67, "bonded": "Si to 2 Ru and 1 Si; H to 1 Ru (×2)"}, "top": {"eV_against_the_top_on_the_structures_mesh": 0.0, "parting_Si2–H3_Å": 3.57, "bonded": "Si to 2 Ru and 1 Si; H to 1 Ru and 1 Si; H to 1 Ru"}, "after": {"eV_against_the_top_on_the_structures_mesh": -0.34, "parting_Si2–H3_Å": 4.79, "bonded": "Si to 2 Ru; H to 1 Ru (×2)"}}, "at_the_top": {"bonds_to_the_slab_Å": {"Si2–Ru(s)": [2.41, 2.61], "Si2–Si(s)": [2.93], "H3–Ru(s)": [1.69], "H3–Si(s)": [1.71], "H4–Ru(s)": [1.7]}, "own_bonds_Å": {"I1–Si2": 2.5, "Si2–H4": 1.77, "Si2–I5": 2.49}, "bader_charge_e": -0.09, "bader_charges_e": {"I1": -0.34, "Si2": 1.23, "H3": -0.28, "H4": -0.35, "I5": -0.34}, "work_function_eV": {"the_layer_alone": 5.92, "with_it": 5.86}, "wavenumbers_cm-1": "372i 35 49 57 64 74 111 192 323 374 463 872 918 1597 1657", "to_the_nearest_spectators_Å": ["H3–Cl(l) 1.98", "H4–Cl(l) 3.01", "I5–Cl(l) 3.42"], "structure_Å": "I1 0.00 0.00 2.77; Si2 -1.99 0.75 1.44; H3 -0.98 4.03 0.45; H4 -2.94 -0.71 1.16; I5 -3.61 1.14 3.29; Si(s) -0.38 -0.56 -0.62; Ru(s) -1.39 1.73 -0.67; Ru(s) -2.93 -0.66 -0.53; Si(s) -2.29 4.25 -0.62; Ru(s) 0.39 4.14 -0.54; Cl(l) 0.37 3.70 1.86; Cl(l) -4.90 -2.92 1.79; Cl(l) -3.43 3.98 1.38"}}, "notes": ["SiH2I2* is bound differently on the clean face (Si to 2 Ru; H to 1 Ru (×2)), so the two faces' values are of unlike states.", "On the clean face, the saddle's mode hardly changes the reacting Si–H distance, so it's mainly another motion, such as a turn, a slide or an approach to the slab.", "In RPBE the reactant lies above the free molecule at this structure, so barriers and rates from that state mean little there."], "doubts": ["The barrier to getting through the layer from the gas has no estimate here, and may be what limits this step.", "Some of these results are doubtful; see the notes after them."], "notes_on_the_results": {"doubts": ["In rev-vdW-DF2 2 of 6 starts of SiH2I2* didn't stay as they were. The lowest of those became SiHI2* + H*, 0.04 eV above the given state, which may be short-lived.", "On PET-MAD 80 of 112 starts of SiH2I2* on the clean face broke up, so it may split as it lands. Its state is only the lowest that stayed whole.", "The top, with the layer, moves an atom of the slab by about 0.8 Å, so it doesn't simply lie on the face as that was cut."]}, "run_times": ["a search for a fragment's layers with the learned potential PET-MAD (80 atoms): 1,948 s on 16 vCPUs (AMD EPYC).", "anneals by molecular dynamics, and relaxations with a learned potential, and not DFT (71 atoms): 162 s on one shared H100.", "relaxations with a learned potential, and not DFT (71 atoms): 2 s on one shared H100.", "rev-vdW-DF2 relaxation of a slab in our DFT code, 5 runs (71 atoms): 51 to 118 s each on 16 vCPUs (AMD EPYC).", "rev-vdW-DF2 single point on a slab in our DFT code, with a search for lower electronic states, 3 runs (71 to 76 atoms): 15 to 583 s each on 16 vCPUs (AMD EPYC, Intel Xeon).", "a search for a fragment's poses with the learned potential PET-MAD (69 atoms): 579 s on 16 vCPUs (Intel Xeon).", "a search for a step's saddles with the learned potential PET-MAD, 2 runs (69 to 76 atoms): 486 to 1,414 s each on 16 vCPUs (AMD EPYC).", "a search for a fragment's poses among spectators with the learned potential PET-MAD (76 atoms): 934 s on 16 vCPUs (Intel Xeon).", "rev-vdW-DF2 search for a saddle and its ends in our DFT code, with the learned potential PET-MAD choosing the steps, 4 runs (76 atoms): 134 to 1,411 s each on 16 vCPUs (AMD EPYC, Intel Xeon).", "r²SCAN+rVV10 single point on a slab in our DFT code, with a search for lower electronic states, 2 runs (71 to 76 atoms): 106 to 187 s each on 16 vCPUs (AMD EPYC, Intel Xeon).", "optB88-vdW single point on a slab in our DFT code, with a search for lower electronic states, 2 runs (71 to 76 atoms): 32 to 42 s each on 16 vCPUs (AMD EPYC).", "RPBE single point on a slab in our DFT code, with a search for lower electronic states, 2 runs (71 to 76 atoms): 26 to 32 s each on 16 vCPUs (AMD EPYC).", "rev-vdW-DF2 force constants of an adsorbate by finite differences in our DFT code (76 atoms): 378 s on 16 vCPUs (Intel Xeon)."]}